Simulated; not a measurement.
{"formula": "Hf4ZnC2", "space_group": "Cmcm", "property": "relaxed structure and formation energy", "method": {"name": "r²SCAN", "program": "dft", "known_error": "On alloys and other crystals with few anions or none in our tests, it missed measured formation enthalpies by 0.05 eV per atom and volumes by 1.5% on average. Its competing phases and elements may have used any of our builds. Put on one zero, their energies agreed within 0.13 meV per atom in nine of ten, but about one magnetic run in fifty ended in another state."}, "notes": ["A learned potential took the relaxation's first steps, and DFT finished it. No distortion of lower symmetry was looked for, except any that an order of spins or orbitals brings, so the crystal may be unstable against one.", "The values with spin–orbit coupling rest on a further run, with no atom moved. All the others leave it out.", "The hull is built from a list of measured and predicted phases of these elements, in the same method. Most of those were relaxed by a learned potential and then loosely by DFT, which in a few left the potential's cell as it was.", "In our tests the cohesive energies of 22 transition metals missed by 0.4 eV per atom on average, and a compound carries its elements' errors in proportion.", "The states at the Fermi level are averaged over about 0.1 eV.", "A label such as Hf1 counts that element's sites, in the structure's order.", "Our list of phases has no other structure of this formula, so none was compared."], "values": {"formation_energy_eV_per_atom": -0.72, "energy_above_hull_meV_per_atom": 32, "cohesive_energy_eV_per_atom": 6.74, "band_gap_eV": 0.0, "states_at_fermi_level_per_eV_per_atom": 0.38, "unenhanced_sommerfeld_coefficient_mJ_per_K2_per_mol_of_atoms": 0.89, "density_g_per_cm3": 12.17, "volume_Å3_per_atom": 15.66, "magnetic_order": "none", "formation_energy_with_spin_orbit_eV_per_atom": -0.721, "band_gap_with_spin_orbit_eV": 0.0, "states_at_fermi_level_with_spin_orbit_per_eV_per_atom": 0.38, "dimensions_of_bonding": 3, "is_polar": false, "nearest_neighbours_Å": {"Hf–C": 2.26, "Hf–Zn": 2.67}, "neighbours": {"Hf1": "4 C at 2.37 Å, 12 Hf at 3.17 to 3.47 Å and 2 Zn at 3.18 Å", "Hf2": "2 C at 2.34 Å (146° apart), 2 Zn at 2.67 Å and 10 Hf (4 at 3.15, 2 at 3.36 and 4 at 3.47 Å)", "Hf3": "3 C (2 at 2.26 and 1 at 2.27 Å), 2 Zn at 2.75 Å and 10 Hf at 3.05 to 3.39 Å", "Zn": "8 Hf (2 at 2.67, 4 at 2.75 and 2 at 3.18 Å)", "C": "6 Hf at 2.26 to 2.37 Å [CHf₆ octahedron, angles 85 to 96°]"}, "shortest_distances_of_other_pairs_Å": {"Zn–Zn": 3.36}, "lowest_mixture_of_other_formulas": [{"formula": "Hf3ZnC", "space_group": "Cmcm", "share_of_atoms": 0.595, "formation_energy_eV_per_atom": -0.602, "structure_is_from": "Alexandria"}, {"formula": "Hf6C5", "space_group": "C2/m", "share_of_atoms": 0.349, "formation_energy_eV_per_atom": -1.04, "structure_is_from": "Alexandria"}, {"formula": "Hf3Zn3C", "space_group": "Fd-3m", "share_of_atoms": 0.056, "formation_energy_eV_per_atom": -0.543, "structure_is_from": "the Materials Project"}], "energy_above_that_mixture_meV_per_atom": 32}, "structure": {"cell": {"a": 3.364, "b": 11.14, "c": 11.698}, "sites": [["Hf", "4a", 0, 0, 0], ["Hf", "4c", 0, 0.4256, 0.25], ["Hf", "8f", 0, 0.2613, 0.6081], ["Zn", "4c", 0, 0.1119, 0.25], ["C", "8f", 0, 0.364, 0.0591]], "relaxed_in": "r²SCAN", "before_relaxation": {"source": "a calculated one from the Alexandria database", "space_group": "Cmcm", "cell": {"a": 3.376, "b": 11.186, "c": 11.746}, "sites": [["Hf", "4a", 0, 0, 0], ["Hf", "4c", 0, 0.4251, 0.25], ["Hf", "8f", 0, 0.261, 0.6074], ["Zn", "4c", 0, 0.1117, 0.25], ["C", "8f", 0, 0.3641, 0.0593]]}}, "notes_on_the_results": {"notes": ["Through its 4 C, Hf1 shares edges with 4 Hf, and corners with 12 Hf (Hf–C–Hf 94 to 177°). Through its 2 C, Hf2 shares corners with 10 Hf (Hf–C–Hf 87 to 167°). Through its 3 C, Hf3 shares edges with 3 Hf, and corners with 9 Hf (Hf–C–Hf 87 to 177°). That count leaves out Zn.", "The formation energy is relative to hcp Hf, hcp Zn and graphite.", "No lower state came from starting with parallel spins."]}, "run_times": {"relaxation_and_ground_state": ["The learned potential PET-MAD, first guess at the structure, which DFT may not use (14 atoms): 12 s on 4 vCPUs (Intel Xeon).", "r²SCAN single point, 2 runs (14 atoms): 31 s (225 k-points, light settings) and 38 s (48 k-points, spin-polarised) on 4 vCPUs (Intel Xeon).", "r²SCAN single point, 3 runs (14 atoms): from 9 s (225 k-points, spin-polarised, light settings) to 28 s (450 k-points) on 16 vCPUs, summing to 48 s.", "r²SCAN relaxation (14 atoms, 192 k-points, 5 steps): 18 s on 16 vCPUs (Intel Xeon).", "r²SCAN single point with band energies (14 atoms, 192 k-points, bands at 206 k-points): 14 s on 16 vCPUs (AMD EPYC).", "r²SCAN single point with density of states (14 atoms, 96 k-points, 768-point k-mesh for the density of states): 19 s on 16 vCPUs (Intel Xeon).", "r²SCAN+SOC single point with density of states (14 atoms, 96 k-points, 768-point k-mesh for the density of states): 85 s on 16 vCPUs (Intel Xeon).", "Together these used 54 vCPU-minutes."]}}